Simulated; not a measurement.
{"series": "Core levels after adsorption of the hydrides of Ge, As, Se and Br on bare monoclinic ZrO₂(-111)", "what_changes": "the element", "about": "These values are gathered from the members' own records, and the series may have further members that aren't given here. A pair of members is compared in the methods that have both. The methods disagree on it if two put it in opposite orders, each by more than any stated margin, and it's otherwise too close to tell if one is within that margin. Signs are counted likewise. A percentage is null where the mean size is within the margin. Agreement between methods doesn't show that they're right.", "quantities": [{"quantity": "shift of the named atom's line from the free molecule's, in eV", "methods_and_checks": ["Plane-wave PAW DFT in VASP 6.6.1, as the difference of total energies with and without a core hole, corrected on a surface for the hole's periodic images. Each functional takes the same structure, which r²SCAN+rVV10 in our DFT code relaxed, mostly from a learned potential's proposal. Each element's binding energies are tied to one measured line, so the functionals' agreement on their size shows little, and it's their changes between members that test them. The runs have a frozen core, and on our test molecules r²SCAN's 2p shifts of Al, Si, P and S were on average 6 to 7% larger than all-electron PySCF's, by up to 0.6 eV, and some metals' were off by as large a share or more. A small shift whose initial- and final-state parts nearly cancel can be off by a larger one. A member with unlike atoms of an element gives the sort that its note names. Unless the quantity names an element, that atom can be of another element from one member to the next, as the one that binds comes first. Outside metals each face has its own zero, its vacuum level, so a change of binding energy between faces includes that of their potentials, and spectra wouldn't show it as it stands. Members can differ in their site and coverage, and their own records have the known errors."], "members": [{"member": "AsH3", "note": "3d5/2 of As in AsH3, bonded to 3 H, and to Zr of the surface; counted from free AsH3's As bonded to 3 H; its sort is unchecked against measurements", "r²SCAN": -0.54, "HSE06": -0.48, "PBEsol": -0.6}, {"member": "HBr", "note": "3d5/2 of Br in HBr, bonded to H, and to Zr of the surface; counted from free HBr's Br bonded to H; its sort is unchecked against measurements", "r²SCAN": -0.6, "HSE06": -0.56, "PBEsol": -0.69}], "agreement": {"margin": 0.1, "all methods": {"on_each_member's_sign": {"agree": 2, "disagree": 0}, "on_each_pair's_order": {"agree": 0, "disagree": 0, "too_close_to_tell": 1}}, "HSE06 against r²SCAN": {"on_each_member's_sign": {"agree": 2, "disagree": 0}, "on_each_pair's_order": {"agree": 0, "disagree": 0, "too_close_to_tell": 1}, "mean_difference": 0.05, "mean_absolute_difference_as_percent_of_the_mean_size": 8.8, "mean_absolute_difference_in_changes_between_members_as_percent_of_their_mean_size": null}, "PBEsol against r²SCAN": {"on_each_member's_sign": {"agree": 2, "disagree": 0}, "on_each_pair's_order": {"agree": 0, "disagree": 0, "too_close_to_tell": 1}, "mean_difference": -0.075, "mean_absolute_difference_as_percent_of_the_mean_size": 13.2, "mean_absolute_difference_in_changes_between_members_as_percent_of_their_mean_size": null}}}, {"quantity": "shift from the substrate's own line, of a surface atom that the species has changed, in eV", "methods_and_checks": ["Plane-wave PAW DFT in VASP 6.6.1, as the difference of total energies with and without a core hole, corrected on a surface for the hole's periodic images. Each functional takes the same structure, which r²SCAN+rVV10 in our DFT code relaxed, mostly from a learned potential's proposal. Each element's binding energies are tied to one measured line, so the functionals' agreement on their size shows little, and it's their changes between members that test them. The runs have a frozen core, and on our test molecules r²SCAN's 2p shifts of Al, Si, P and S were on average 6 to 7% larger than all-electron PySCF's, by up to 0.6 eV, and some metals' were off by as large a share or more. A small shift whose initial- and final-state parts nearly cancel can be off by a larger one. A member with unlike atoms of an element gives the sort that its note names. Unless the quantity names an element, that atom can be of another element from one member to the next, as the one that binds comes first. Outside metals each face has its own zero, its vacuum level, so a change of binding energy between faces includes that of their potentials, and spectra wouldn't show it as it stands. Members can differ in their site and coverage, and their own records have the known errors."], "members": [{"member": "AsH3", "note": "3d5/2 of surface Zr bonded to 6 O, and to As of the species; its sort is unchecked against measurements", "r²SCAN": 0.13, "HSE06": 0.13, "PBEsol": 0.11}, {"member": "HBr", "note": "3d5/2 of surface Zr bonded to 6 O, and to Br of the species; its sort is unchecked against measurements", "r²SCAN": 0.19, "HSE06": 0.21, "PBEsol": 0.17}], "agreement": {"margin": 0.1, "all methods": {"on_each_member's_sign": {"agree": 2, "disagree": 0}, "on_each_pair's_order": {"agree": 0, "disagree": 0, "too_close_to_tell": 1}}, "HSE06 against r²SCAN": {"on_each_member's_sign": {"agree": 2, "disagree": 0}, "on_each_pair's_order": {"agree": 0, "disagree": 0, "too_close_to_tell": 1}, "mean_difference": 0.01, "mean_absolute_difference_as_percent_of_the_mean_size": 6.2, "mean_absolute_difference_in_changes_between_members_as_percent_of_their_mean_size": null}, "PBEsol against r²SCAN": {"on_each_member's_sign": {"agree": 2, "disagree": 0}, "on_each_pair's_order": {"agree": 0, "disagree": 0, "too_close_to_tell": 1}, "mean_difference": -0.02, "mean_absolute_difference_as_percent_of_the_mean_size": 12.5, "mean_absolute_difference_in_changes_between_members_as_percent_of_their_mean_size": null}}}]}